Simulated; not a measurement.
{"formula": "CuPuCl4", "space_group": "C2/c", "property": "refractive index and optical absorption", "method": {"name": "r²SCAN+rVV10 by independent particles, moved to HSE06's gap, without excitons, local fields, phonons or spin–orbit coupling", "program": "dft", "known_error": "We have no test on magnets, and in our tests on 54 other crystals with direct gaps over 1.2 eV, it missed the refractive index measured below the gap by 3% on average."}, "notes": ["Spin–orbit coupling, which is left out, splits a partly filled f shell, and may change the gap and this spectrum markedly.", "The onsets share the error of HSE06's gap. We have no test on such magnets, and in our tests on four magnetic dioxides of actinides HSE06 missed the measured gap by 0.3 eV on average.", "Coordinates of k are in the reciprocal axes of the conventional cell.", "The remaining notes are on the crystal's structure and ground state.", "r²SCAN binds monovalent Cu in halides too weakly against divalent Cu and the metal, by 0.3 to 0.5 eV for each Cu atom in our tests against measurement. So it makes the real CuCl, CuBr and CuI unstable, and halides with less Cu too stable.", "A partly filled 5f shell has several states in r²SCAN, and a calculation can end in one that is up to 0.1 eV per atom above the lowest, with another gap and another ranking of the magnetic orders.", "r²SCAN puts the filled 5f levels of plutonium too high and the empty ones too low, so the real gap may be much wider than r²SCAN's, as it was by 1.5 to 2 eV in our tests of three dioxides.", "With spin–orbit coupling a gap in r²SCAN+rVV10 is usually too narrow, so it needn't be nearer the real one than the gap without.", "r²SCAN+rVV10 can choose the wrong magnetic order, or give one to a crystal that really has none."], "caution": "Some of these results are doubtful; see the notes after them.", "structure": {"cell": {"a": 11.692, "b": 7.254, "c": 7.636, "beta": 87.63}, "sites": [["Cu", "4e", 0, 0.7375, 0.25], ["Pu", "4c", 0.25, 0.25, 0], ["Cl", "8f", 0.0186, 0.2488, 0.0247], ["Cl", "8f", 0.2428, 0.4256, 0.6853]], "relaxed_in": "r²SCAN+rVV10", "starting_structure": "a calculated one from the Alexandria database"}, "values": {"refractive_index_at_long_wavelengths": 1.84, "electronic_permittivity": 3.4, "refractive_index_at_589_nm": 1.89, "refractive_index_at_589_nm_by_polarisation": {"along b": 1.83, "at 38° from a": 1.88, "at 36° from c": 1.96}, "birefringence_at_long_wavelengths": 0.111, "birefringence_at_589_nm": 0.126, "abbe_number": 20, "onset_of_direct_absorption_at_1_per_μm_eV": 3.09, "onset_above_band_gap_eV": 0.08, "onset_of_direct_absorption_at_10_per_μm_eV": 4.04, "direct_absorption_at_589_nm_per_μm": 0, "efficiency_of_an_ideal_solar_cell_0.5_μm_thick_by_direct_absorption_percent": 3.4}, "ground_state": {"method": "r²SCAN+rVV10", "program": "dft", "energy_above_hull_meV_per_atom": 117, "magnetic_order": "ferromagnetic", "kind_of_order_is_decided_in_this_method": false}, "notes_on_the_results": {"notes": ["Every transition is moved up by 2.09 eV, which makes the least direct gap 3.04 eV, as in HSE06. The band gap in HSE06 is 3.01 eV, and without phonons nothing is absorbed between the two.", "The transition across r²SCAN+rVV10's least direct gap, at a point near k = (0.75, 0, 0.44), is forbidden or nearly so: its Kane energy 2|p|²/m is under 0.01 eV. No transition at that point up to 3.0 eV higher has a mean Kane energy of 1 eV.", "The polarisations' onsets lie close together: their spread, from where one reaches 1 per μm to where all do, is 0.07 eV.", "Up to 10 eV, the mean ε₂, smoothed by 0.1 eV, has peaks of 0.78 at 3.5 eV, 1.2 at 4.1 eV and 2.0 at 6.1 eV.", "Sunlight (AM1.5G) offers 1.8 mA/cm² above the band gap of 3.01 eV, of which a film 500 nm thick on a mirror, with no reflection at its front, absorbs 1.4. With only the radiative loss of a perfect absorber with that gap, a film's efficiency would be 3.4%. That is as uncertain as the absorption near the edge.", "The shift exceeds the gap that it corrects, so the strength of the absorption near the edge is uncertain. Where that absorption is strong, the index is uncertain too, even at long wavelengths. In a magnet one shift for all transitions is crude, and those within an ion's own shell, which colour many such crystals, are missing. With Pu, spin–orbit coupling could lower the edge by anything from almost nothing to about 1.2 eV, and no value from this spectrum is corrected for that. If p, d or f levels of Pu form a band edge, spin–orbit coupling mixes them, which can brighten a weak or forbidden transition, though not one that parity forbids. r²SCAN+rVV10 misplaces the f levels of Pu, so the transitions from or to them are unreliable.", "The remaining notes are on the crystal's structure and ground state.", "The ground state's moments on plutonium are the spins alone, without the orbital moments that spin–orbit coupling brings. The real moments on plutonium, and their order, may be quite different, or they may vanish.", "The magnetic order is undecided, since the lowest states are too close to rank with confidence.", "The gap depends on the order: in r²SCAN+rVV10 and on the same k-points, another state, with opposed spins and no net moment, has a gap that is 0.05 eV wider."]}, "run_times": {"this_property": ["HSE06 single point with band energies, 2 runs (12 atoms, 3×3×3 k-mesh, bands at 7 k-points, spin-polarised): 5.6 to 9.9 min each on 16 vCPUs (Intel Xeon).", "PBEsol+U single point, 2 runs (12 atoms, 9 k-points, spin-polarised): 17 s to 1.9 min each on 4 vCPUs (Intel Xeon).", "PBEsol+U search for the lowest filling of the orbitals (12 atoms, 9 k-points, spin-polarised, light settings): 2.5 min on 4 vCPUs (Intel Xeon).", "r²SCAN+rVV10 single point with independent-particle optics, 2 runs (12 atoms, 128 k-points, spin-polarised): 56 s (1 k-point for the optics, 43 empty bands) and 15 min (83 empty bands, k·p interpolation between the k-points) on 16 vCPUs.", "Together these used 8.6 vCPU-hours."]}}